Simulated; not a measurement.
{"formula": "Co5Ga", "space_group": "C2/m", "property": "phonon-limited electrical resistivity", "method": {"name": "Harmonic phonons and their coupling to each spin's electrons by linear response in PBEsol, without spin–orbit coupling, and then the Boltzmann equation with the spins held in the ground state's order, whose result our own script scales to the converged plasma energies", "program": "dft", "known_error": "It leaves out magnons and disorder of the spins, and in our tests it gave 0.24 to 0.79 times the measured resistivities of seven magnets that are ordered at 300 K, and Fe's current a polarisation of 21%, against 77% measured in a film (arXiv:2412.20531)."}, "notes": ["The mesh of phonons stands for a supercell 13 Å wide.", "The resistivity that is given without an axis is the inverse of the conductivity's mean over directions, any mean free path is a mean too, and each plasma energy a root mean square.", "Magnons and disorder of the spins are left out. They add to the resistivity and mix the two spins' currents, the more so the nearer the ordering temperature is, which isn't calculated here.", "A magnet's phonons are interpolated plainly, with no correction from the mesh for the Fermi surface, which can put λ a fifth or more off.", "These numbers are for spins that are held in order, which can itself make directions differ. If the real crystal orders only below 300 K, or not at all, then at 300 K its current isn't polarised, and any disordered moments may scatter more than the phonons do.", "It's in PBEsol since we don't run r²SCAN's linear response on magnets.", "The remaining notes are on the crystal's structure and ground state.", "r²SCAN puts the magnetic metals Cr, Fe and Co too low in energy beside many of their compounds, so one that has been made can seem unstable, most of all where that element is among its competing phases.", "r²SCAN can give a metal moments that are too large, or that the real one lacks, and can choose the wrong order."], "caution": "Some of these results are doubtful; see the notes after them.", "structure": {"cell": {"a": 7.977, "b": 3.56, "c": 5.037, "beta": 108.67}, "sites": [["Co", "2a", 0, 0, 0], ["Co", "4i", 0.3282, 0, 0.1588], ["Co", "4i", 0.3347, 0, 0.6718], ["Ga", "2c", 0, 0, 0.5]], "relaxed_in": "r²SCAN", "starting_structure": "a calculated one from the Alexandria database"}, "values": {"resistivity_300K_microohm_cm": 6.5, "principal_resistivity_300K_microohm_cm": [5.3, 7.0, 7.9], "current_weighted_mean_free_path_300K_nm": 25, "currents_spin_polarisation_towards_the_majority_percent": 90, "largest_size_of_that_polarisation_along_any_direction_percent": 95, "carriers_by_spin": {"majority": {"plasma_energy_eV": 4.3, "states_at_fermi_level_per_eV_per_atom": 0.2, "electron_phonon_coupling_lambda": 0.11, "transport_electron_phonon_coupling": 0.12}, "minority": {"plasma_energy_eV": 2.4, "states_at_fermi_level_per_eV_per_atom": 0.9, "electron_phonon_coupling_lambda": 0.65, "transport_electron_phonon_coupling": 0.7}}}, "ground_state": {"method": "r²SCAN", "program": "dft", "energy_above_hull_meV_per_atom": 41, "magnetic_order": "ferromagnetic"}, "notes_on_the_results": {"notes": ["The values aren't for the structure given, but for the one to which it relaxes again in PBEsol, where its volume is 4.6% smaller and its cell's proportions change by 2%. The moments within its atoms' spheres are 21% below the ground state's, and its net moment is 6.87 μB per formula unit, against the ground state's 8.52.", "The current is shared between the spins by Ziman's formula, as if only phonons scattered, and no collision flipped a spin. Its polarisation is then +90% in the mean over directions, and runs from +83% to +95% with the direction.", "Any mean free path isn't scaled to the converged plasma energies, and its convergence wasn't checked. With an eighth of the points on the mesh for the Fermi surface, the resistivity differs by up to 3%. For any spin that carries much of the current, the full mesh's density of states is within 3% of the converged one. The phonons' own mesh wasn't refined. At q = (0.5, 0.5, 0), q = (0.5, 0.5, −0.5), q = (1, 0, 0) and q = (1, 0, −0.5) in the reciprocal axes of the cell that is given, where a distortion would double the primitive cell, the phonons are merely interpolated, so an instability there could be missed."]}, "run_times": {"this_property": ["PBEsol single point, 2 runs (6 atoms, spin-polarised): 5 s (135 k-points) and 25 s (1,600 k-points) on 4 vCPUs (AMD EPYC).", "PBEsol relaxation (6 atoms, 576 k-points, spin-polarised, 6 steps): 25 s on 4 vCPUs (Intel Xeon 6975P-C).", "PBEsol DFPT electron–phonon coupling with its ground state and Boltzmann resistivity (6 atoms, 810 k-points, 30-point q-mesh, 15,360-point fine k- and q-mesh, spin-polarised): 2.5 h on 60 vCPUs (Intel Xeon).", "Together these used 153 vCPU-hours."]}}